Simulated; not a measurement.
{"series": "Decomposition of MoO(L)3 in the gas", "what_changes": "the ligand L", "about": "These values are gathered from the members' own records, and the series may have further members that aren't given here. A pair of members is compared in the methods that have both. The methods disagree on it if two put it in opposite orders, each by more than any stated margin, and it's otherwise too close to tell if one is within that margin. Signs are counted likewise. A percentage is null where the mean size is within the margin. Agreement between methods doesn't show that they're right.", "quantities": [{"quantity": "log10 of the forward rate per second of the first step of decomposition, or of a ceiling on it, at 300 °C", "methods_and_checks": ["Single points in Gaussian bases in the DFT code, on PBE0-D3(BJ) structures, for the single steps that a search with the learned potential OrbMol-v2 found likeliest. Saddles have transition-state theory's rates, and bonds that break without one a ceiling, from rejoining at every collision. The rates are for 10 Pa of the vapour in 100 Pa of N2, and are forward ones alone, so less is lost where the products rejoin. Surfaces, chains and routes of several steps aren't counted, and can be far faster. Against 5 measured rates of silanes' and aluminium alkyls' eliminations at high pressure, the rates were off by a mean factor of 18.1 in ωB97M-V, 19.8 in PBE0-D3(BJ) and 86.0 in r²SCAN-D4. As free-energy barriers, in ωB97M-V, 8 differences between them of over 0.2 eV (0.68 on average) were 29% off, and 100% had the right sign. So ωB97M-V missed our pass mark (tenfold, with differences under 50% off and 85% right in sign). No transition metal's rate was checked, nor the slowing at low pressure."], "members": [{"member": "MoOBr3", "note": "In ωB97M-V at 300 °C the fastest is MoOBr3 → MoOBr2 + Br, which has only a ceiling. It's for single molecules, with no oligomer counted.", "ωB97M-V": -7.2, "PBE0-D3(BJ)": -9.1, "r²SCAN-D4": -11.0, "ωB97M(2)": -9.4, "CCSD(T)": -8.6}, {"member": "MoOCl3", "note": "In ωB97M-V at 300 °C the fastest is MoOCl3 → MoOCl2 + Cl, which has only a ceiling. Each channel is weighted by the share of the formula units that are in its reactant. Its own record has doubts.", "ωB97M-V": -13.0, "PBE0-D3(BJ)": -13.9, "r²SCAN-D4": -15.8, "ωB97M(2)": -13.9, "CCSD(T)": -12.8}, {"member": "MoOF3", "note": "In ωB97M-V at 300 °C the fastest is MoOF3 → MoOF2 + F, which has only a ceiling. It's for single molecules, with no oligomer counted.", "ωB97M-V": -24.5, "PBE0-D3(BJ)": -24.1, "r²SCAN-D4": -26.6, "ωB97M(2)": -24.8, "CCSD(T)": -23.9}, {"member": "MoOI3", "note": "In ωB97M-V at 300 °C the fastest is MoOI3 → MoOI2 + I, which has only a ceiling. It's for single molecules, with no oligomer counted. Its own record has doubts.", "ωB97M-V": -2.1, "PBE0-D3(BJ)": -4.4, "r²SCAN-D4": -5.7, "ωB97M(2)": -5.0, "CCSD(T)": -4.2}], "agreement": {"margin": 0.5, "all methods": {"on_each_member's_sign": {"agree": 4, "disagree": 0}, "on_each_pair's_order": {"agree": 6, "disagree": 0}}, "PBE0-D3(BJ) against ωB97M-V": {"on_each_member's_sign": {"agree": 4, "disagree": 0}, "on_each_pair's_order": {"agree": 6, "disagree": 0}, "mean_difference": -1.18, "mean_absolute_difference_as_percent_of_the_mean_size": 11.8, "mean_absolute_difference_in_changes_between_members_as_percent_of_their_mean_size": 12.5}, "r²SCAN-D4 against ωB97M-V": {"on_each_member's_sign": {"agree": 4, "disagree": 0}, "on_each_pair's_order": {"agree": 6, "disagree": 0}, "mean_difference": -3.08, "mean_absolute_difference_as_percent_of_the_mean_size": 26.3, "mean_absolute_difference_in_changes_between_members_as_percent_of_their_mean_size": 8.1}, "ωB97M(2) against ωB97M-V": {"on_each_member's_sign": {"agree": 4, "disagree": 0}, "on_each_pair's_order": {"agree": 6, "disagree": 0}, "mean_difference": -1.58, "mean_absolute_difference_as_percent_of_the_mean_size": 13.5, "mean_absolute_difference_in_changes_between_members_as_percent_of_their_mean_size": 12.5}, "CCSD(T) against ωB97M-V": {"on_each_member's_sign": {"agree": 4, "disagree": 0}, "on_each_pair's_order": {"agree": 6, "disagree": 0}, "mean_difference": -0.675, "mean_absolute_difference_as_percent_of_the_mean_size": 9.2, "mean_absolute_difference_in_changes_between_members_as_percent_of_their_mean_size": 13.3}}}]}